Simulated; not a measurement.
{"formula": "Cs2KInCl5", "space_group": "Cmc2_1", "property": "orbital make-up of the electronic states", "method": {"name": "r²SCAN+rVV10, with Löwdin's projections of the states", "program": "our DFT code", "known_error": "In our tests on 61 crystals, our DFT code and VASP agreed within 0.05 eV on a centre and 1 point on a share nine times in ten, but another choice of orbitals often changes a share by 10 to 60% of itself, and typically moves a centre by 0.1 eV, or by 0.3 for an early metal's d and 0.7 for a metal's p."}, "notes": ["Our DFT code projects the states on free atoms' orbitals, made orthogonal by Löwdin's method, and our own script averages over energy, so counts and shares are approximate.", "A shell's centre is the mean energy of the middle 80% of its filled states, over all its element's atoms, and its marks are the means around their 10% and 90% points. Its count includes its share of the bonds, so a formally empty shell has one too.", "Energies are from the Fermi level, and states are counted down to −17 eV. A shell may have gaps between its marks, so its centre is a mean and needn't be a level. Weight in a distant band can pull a mark far out, and the centre too.", "Densities of states are of both spins, and are converged to about 5%, except beside narrow peaks and in dips. Those at the Fermi level are averaged over about 0.1 eV, so beside a steep edge they take in its tail.", "The empty d shells of Cs and K aren't projected on, though those of Ca, Sr and Ba are. So the other atoms' figures take in part of that weight, and can read up to about a fifth higher than they would beside one of those three.", "The rest of the states lies in shells that aren't named, such as most elements' outer s, or in no orbital, as between the atoms. Most metals' empty p shells aren't projected on, so their neighbours' counts and shares take in part of that weight.", "These states are calculated without spin–orbit coupling, which would split Cs 5p and In 5p."], "structure": {"cell": {"a": 5.069, "b": 18.283, "c": 12.728}, "sites": [["Cs", "4a", 0, 0.112, 0], ["Cs", "4a", 0, 0.1357, 0.3844], ["K", "4a", 0, 0.2166, 0.6814], ["In", "4a", 0, 0.4636, 0.2348], ["Cl", "4a", 0, 0.0424, 0.6915], ["Cl", "4a", 0, 0.2939, 0.0378], ["Cl", "4a", 0, 0.3258, 0.3235], ["Cl", "4a", 0, 0.3852, 0.69], ["Cl", "4a", 0, 0.4926, 0.9253]], "relaxed_in": "r²SCAN+rVV10", "starting_structure": "a calculated one from the Alexandria database"}, "values": {"filled_shells": {"Cs 5p": {"electrons_per_atom": 6.0, "centre_eV": -8.48, "lower_mark_eV": -8.6, "upper_mark_eV": -8.2}, "K 3p": {"electrons_per_atom": 6.0, "centre_eV": -13.93, "lower_mark_eV": -14.1, "upper_mark_eV": -13.8}, "In 5s": {"electrons_per_atom": 1.3, "centre_eV": -4.37, "lower_mark_eV": -8.6, "upper_mark_eV": -0.3}, "In 5p": {"electrons_per_atom": 1.1, "centre_eV": null, "lower_mark_eV": null, "upper_mark_eV": -2.3}, "Cl 3p": {"electrons_per_atom": 5.6, "centre_eV": -3.54, "lower_mark_eV": -5.3, "upper_mark_eV": -2.6}}, "states_at_the_fermi_level_per_eV_per_atom": 0.073, "mean_states_per_eV_per_atom_in_ranges_from_the_fermi_level": {"−1.5 to 0 eV": 0.074, "−0.3 to 0 eV": 0.08, "0 to 0.3 eV": 0.07, "0 to 1.5 eV": 0.074}, "shares_at_the_fermi_level_percent": {"In 5s": 50, "Cl 3p": 31, "In 5p": 11, "the rest": 8}, "states_at_the_fermi_level_per_eV_per_atom_of_its_element": {"In 5s": 0.32, "In 5p": 0.07, "Cl 3p": 0.041}}, "ground_state": {"method": "r²SCAN+rVV10", "program": "our DFT code", "energy_above_hull_meV_per_atom": 98, "magnetic_order": "none"}, "notes_on_the_results": {"notes": ["Part of In 5p lies far down, among the s bands, which pull its lower mark down to −15.9 eV, and can pull its centre too, which comes out at −6.61 eV, so neither is given as a value.", "Within 1.5 eV of the Fermi level the density of states, per eV and atom and averaged over about 0.1 eV, is highest (0.16) at −0.60 eV. It stays above half of that from −0.97 to −0.08 eV. Unaveraged, it is under 0.002, as in a gap or a very light band, from about −2.37 to −1.12 eV."]}, "run_times": {"this_property": ["Our DFT code, r²SCAN+rVV10 single point with density of states (18 atoms, 147 k-points, 1,176-point k-mesh for the density of states): 5.9 min on 16 vCPUs (Intel Xeon)."]}}